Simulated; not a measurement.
{"material": "amorphous Y₀.₆Zr₀.₄O₁.₇ on Si", "family": "amorphous insulators on silicon, germanium and other cubic channels", "design": {"channel": "Si", "host": "Y", "guest": "Zr", "share": 0.4, "nitrogen": 0}, "what": "one cell of amorphous Y₀.₆Zr₀.₄O₁.₇", "formula": "Y22Zr15O63", "method": "Quenched from the melt with the learned potential PET-MAD, which also gave the vibrations, and relaxed with its cell in r²SCAN (our DFT code). The gap with vibrations is from one snapshot, so its difference from the gap at rest is noisy. A gap is at Γ. It passes over one filled level for every 20 anions, and up to as many empty ones that are spread over fewer than ten atoms. The optical permittivity is from r²SCAN in VASP.", "check_against_measurements": {"summary": "This method failed its check, against internal photoemission from one group on 12 channels and photoemission from seven groups on silicon. Between channels, a change in the insulator's conduction edge over the channel's valence edge was 0.68 eV off (root mean square), where 0.5 was allowed and predicting no change gives 0.70. A change of insulator was 0.69 eV off for electrons, against 0.64, and 0.87 for holes, against 0.92. Without silica, both were about twice as far off as predicting no change. Against internal photoemission, the conduction edges of insulators other than silica lay 0.5 eV too low on silicon, on average, and 0.5 eV too high on germanium. Barriers for holes were 0.7 eV too high on average, and Al₂O₃'s and HfO₂'s on silicon 0.9 to 2.3 eV too high. Nine of the alloy channels weren't compared, SiGe among them. The channel's gap, which the barrier for electrons subtracts, is unchecked, as are the density, the permittivity and the bonds.", "properties": {}}, "caveats": ["By our own rule, a cell is partly crystallised if its cations' strongest Bragg peak is over half a perfect crystal's. Glassy ones have 0.15 to 0.4 of it, and some lie between.", "The hybrid's gaps of these glasses can miss those of real films by about 2 eV either way. Silica's is 9.9 eV against a measured 8.9 (Afanas'ev and Stesmans, 2000)."], "quench_ps": 14.1, "partly_crystallised": false, "density_g_cm3": 5.014, "optical_permittivity_zz": 3.938, "gap_ev": {"r2scan": 4.497, "hse06": 5.52, "dielectric_dependent_pbe0": 6.3, "dielectric_dependent_pbe0_with_vibrations": 5.709}, "cations": {"Y": {"anions_around": 6.455, "median_bond_angstrom": 2.302}, "Zr": {"anions_around": 6.067, "median_bond_angstrom": 2.102}}, "largest_force_left_ev_angstrom": 0.038, "structure_from_learned_potential": {"lattice_angstrom": [[11.296, 0.0, 0.0], [0.0, 11.296, 0.0], [0.0, 0.0, 11.296]], "sites_fractional": [["O", 0.3264, 0.8338, 0.9648], ["Y", 0.5104, 0.4328, 0.0734], ["Y", 0.3455, 0.7502, 0.1723], ["Y", 0.4106, 0.5559, 0.4145], ["O", 0.5928, 0.2626, 0.1619], ["O", 0.2469, 0.617, 0.5451], ["O", 0.4388, 0.0775, 0.5912], ["Y", 0.8391, 0.6303, 0.6277], ["Y", 0.2276, 0.9489, 0.8016], ["Zr", 0.6747, 0.3457, 0.3166], ["O", 0.1342, 0.8657, 0.4528], ["O", 0.6523, 0.4957, 0.2125], ["Y", 0.9659, 0.112, 0.8968], ["Zr", 0.473, 0.9466, 0.9713], ["O", 0.2566, 0.3981, 0.4539], ["O", 0.6176, 0.853, 0.0141], ["O", 0.7428, 0.0667, 0.639], ["O", 0.3233, 0.0709, 0.917], ["Y", 0.1093, 0.529, 0.4019], ["O", 0.7204, 0.041, 0.1907], ["Zr", 0.6121, 0.7771, 0.404], ["Y", 0.8034, 0.5792, 0.9352], ["O", 0.5724, 0.2711, 0.6796], ["O", 0.0849, 0.9537, 0.94], ["O", 0.9043, 0.9681, 0.7779], ["Zr", 0.2206, 0.4865, 0.1284], ["O", 0.4287, 0.6309, 0.7744], ["Zr", 0.5998, 0.0388, 0.5312], ["O", 0.9828, 0.6622, 0.2825], ["Y", 0.2841, 0.6582, 0.8964], ["O", 0.1176, 0.1214, 0.2107], ["O", 0.2475, 0.5974, 0.2778], ["Zr", 0.7641, 0.8851, 0.114], ["O", 0.7806, 0.7052, 0.4482], ["O", 0.6272, 0.5234, 0.9455], ["O", 0.572, 0.0966, 0.9365], ["O", 0.8743, 0.5324, 0.1245], ["Y", 0.2117, 0.0092, 0.0879], ["O", 0.0638, 0.2555, 0.8093], ["O", 0.1426, 0.1653, 0.4662], ["O", 0.9325, 0.2024, 0.607], ["Zr", 0.1119, 0.2357, 0.6289], ["Zr", 0.9255, 0.0225, 0.6038], ["O", 0.51, 0.9175, 0.7954], ["O", 0.4371, 0.4572, 0.6025], ["O", 0.9608, 0.6023, 0.8001], ["Y", 0.2618, 0.0145, 0.4928], ["O", 0.8903, 0.0016, 0.4316], ["O", 0.4051, 0.9725, 0.145], ["Y", 0.7075, 0.9633, 0.8161], ["O", 0.1419, 0.6435, 0.0437], ["O", 0.8101, 0.994, 0.9806], ["Zr", 0.0348, 0.75, 0.1359], ["O", 0.5622, 0.9502, 0.3751], ["O", 0.9615, 0.83, 0.6179], ["O", 0.1066, 0.4024, 0.0124], ["O", 0.7896, 0.4617, 0.4007], ["O", 0.462, 0.3561, 0.8978], ["O", 0.366, 0.1406, 0.3654], ["Y", 0.2213, 0.2565, 0.3073], ["O", 0.8929, 0.4037, 0.9357], ["O", 0.4732, 0.7132, 0.3038], ["O", 0.8362, 0.2819, 0.2394], ["O", 0.9021, 0.7602, 0.0061], ["O", 0.2968, 0.863, 0.6291], ["Y", 0.9423, 0.8145, 0.4048], ["Zr", 0.7926, 0.5883, 0.2773], ["Y", 0.4714, 0.7803, 0.6649], ["Zr", 0.9589, 0.8024, 0.8324], ["O", 0.3309, 0.358, 0.167], ["Y", 0.7248, 0.1745, 0.0371], ["Zr", 0.2692, 0.4637, 0.6478], ["O", 0.5314, 0.6663, 0.5185], ["Y", 0.4459, 0.2774, 0.517], ["O", 0.1373, 0.7705, 0.781], ["Y", 0.925, 0.0967, 0.2555], ["O", 0.0115, 0.6409, 0.5209], ["O", 0.5123, 0.3971, 0.3797], ["Y", 0.7655, 0.2749, 0.6881], ["O", 0.6259, 0.8671, 0.5741], ["O", 0.0861, 0.4057, 0.2444], ["Y", 0.5542, 0.4754, 0.7697], ["O", 0.7465, 0.4776, 0.7091], ["O", 0.2139, 0.4981, 0.8151], ["O", 0.7179, 0.7539, 0.2399], ["O", 0.0843, 0.4159, 0.6385], ["O", 0.7875, 0.7563, 0.7888], ["O", 0.2922, 0.2734, 0.6706], ["Zr", 0.9524, 0.368, 0.1106], ["O", 0.6188, 0.1879, 0.4197], ["O", 0.9317, 0.8973, 0.2084], ["O", 0.786, 0.1854, 0.8491], ["Y", 0.5205, 0.0945, 0.2529], ["Zr", 0.0458, 0.4333, 0.8376], ["Y", 0.4408, 0.1958, 0.8101], ["O", 0.1762, 0.8465, 0.1826], ["O", 0.1172, 0.0454, 0.6667], ["O", 0.3694, 0.5809, 0.0618], ["O", 0.9293, 0.1904, 0.0655], ["Zr", 0.1391, 0.7583, 0.593]]}, "structure_after_r2scan": {"lattice_angstrom": [[11.185, 0.033, -0.032], [0.033, 11.318, 0.262], [-0.032, 0.262, 11.339]], "sites_fractional": [["O", 0.3292, 0.8271, 0.9668], ["Y", 0.5101, 0.4331, 0.0699], ["Y", 0.3459, 0.7452, 0.17], ["Y", 0.4113, 0.5566, 0.4171], ["O", 0.597, 0.2648, 0.1583], ["O", 0.2471, 0.6162, 0.5429], ["O", 0.4384, 0.0778, 0.5917], ["Y", 0.8388, 0.6373, 0.6327], ["Y", 0.2328, 0.946, 0.8024], ["Zr", 0.6762, 0.3453, 0.3134], ["O", 0.1328, 0.8695, 0.456], ["O", 0.6571, 0.4973, 0.2044], ["Y", 0.9621, 0.1119, 0.8962], ["Zr", 0.4731, 0.9434, 0.9719], ["O", 0.2675, 0.3951, 0.449], ["O", 0.6237, 0.8497, 0.0072], ["O", 0.7419, 0.0648, 0.6402], ["O", 0.3222, 0.068, 0.9162], ["Y", 0.1077, 0.5223, 0.413], ["O", 0.7182, 0.0414, 0.186], ["Zr", 0.6124, 0.7787, 0.4071], ["Y", 0.7991, 0.5884, 0.945], ["O", 0.5712, 0.2726, 0.6775], ["O", 0.087, 0.9505, 0.9399], ["O", 0.9032, 0.9671, 0.7802], ["Zr", 0.2176, 0.4878, 0.135], ["O", 0.4195, 0.6203, 0.7678], ["Zr", 0.6002, 0.0381, 0.5313], ["O", 0.9823, 0.6628, 0.2865], ["Y", 0.2832, 0.6533, 0.8966], ["O", 0.1187, 0.1207, 0.2111], ["O", 0.2481, 0.595, 0.2789], ["Zr", 0.7655, 0.8887, 0.1132], ["O", 0.7813, 0.7038, 0.449], ["O", 0.6238, 0.5277, 0.9384], ["O", 0.5717, 0.0919, 0.9291], ["O", 0.8806, 0.5378, 0.1304], ["Y", 0.2112, 0.0105, 0.0882], ["O", 0.0551, 0.264, 0.8049], ["O", 0.1461, 0.1685, 0.4696], ["O", 0.9329, 0.2006, 0.6], ["Zr", 0.1113, 0.2389, 0.6273], ["Zr", 0.9254, 0.0218, 0.6042], ["O", 0.5027, 0.9106, 0.7962], ["O", 0.438, 0.4555, 0.601], ["O", 0.9588, 0.6043, 0.8064], ["Y", 0.2637, 0.0152, 0.4938], ["O", 0.8893, 0.9996, 0.433], ["O", 0.4078, 0.9716, 0.1425], ["Y", 0.7039, 0.9457, 0.8161], ["O", 0.1396, 0.6442, 0.0441], ["O", 0.8058, 0.0015, 0.9757], ["Zr", 0.0346, 0.7497, 0.1368], ["O", 0.5607, 0.9521, 0.3787], ["O", 0.9625, 0.828, 0.6257], ["O", 0.1041, 0.4021, 0.0175], ["O", 0.7895, 0.4577, 0.3984], ["O", 0.4681, 0.3523, 0.8974], ["O", 0.3673, 0.1382, 0.3629], ["Y", 0.2203, 0.2552, 0.3064], ["O", 0.8844, 0.4105, 0.948], ["O", 0.4748, 0.7164, 0.306], ["O", 0.8435, 0.28, 0.2484], ["O", 0.9002, 0.7661, 0.007], ["O", 0.2975, 0.861, 0.6295], ["Y", 0.9437, 0.8142, 0.4043], ["Zr", 0.7929, 0.5906, 0.2788], ["Y", 0.4716, 0.7767, 0.6658], ["Zr", 0.9639, 0.8021, 0.8325], ["O", 0.3292, 0.3556, 0.1644], ["Y", 0.7203, 0.1779, 0.0227], ["Zr", 0.2708, 0.4642, 0.6537], ["O", 0.533, 0.6661, 0.5232], ["Y", 0.443, 0.2796, 0.5148], ["O", 0.1414, 0.7685, 0.7835], ["Y", 0.9231, 0.0959, 0.2532], ["O", 0.0114, 0.6454, 0.5234], ["O", 0.5175, 0.401, 0.3789], ["Y", 0.7656, 0.2777, 0.6744], ["O", 0.6297, 0.8641, 0.5782], ["O", 0.0855, 0.4064, 0.2503], ["Y", 0.5585, 0.4716, 0.7646], ["O", 0.7493, 0.4765, 0.6998], ["O", 0.205, 0.499, 0.8144], ["O", 0.7168, 0.7572, 0.2404], ["O", 0.0908, 0.4192, 0.6138], ["O", 0.7845, 0.7562, 0.7939], ["O", 0.2907, 0.2748, 0.677], ["Zr", 0.9488, 0.3685, 0.1183], ["O", 0.6204, 0.1874, 0.4176], ["O", 0.9329, 0.8979, 0.2068], ["O", 0.7921, 0.2035, 0.8429], ["Y", 0.5212, 0.0956, 0.25], ["Zr", 0.0377, 0.4338, 0.849], ["Y", 0.44, 0.1965, 0.8092], ["O", 0.1775, 0.8437, 0.1813], ["O", 0.1169, 0.0468, 0.6712], ["O", 0.3691, 0.579, 0.0633], ["O", 0.9247, 0.1911, 0.0646], ["Zr", 0.1407, 0.7561, 0.5951]]}, "run_times": ["r²SCAN and HSE06 on the channel's crystal in our DFT code (8 atoms): 26 s on 16 vCPUs (Intel Xeon).", "melt, quench and vibrations of the glass with PET-MAD, 6 runs (100 atoms): 1,414 to 1,990 s each on 4 vCPUs (AMD EPYC).", "r²SCAN relaxation of the glass in our DFT code, 6 runs (100 atoms): 198 to 527 s each on 16 vCPUs (AMD EPYC, Intel Xeon).", "levels of the glass in our DFT code, once with HSE06 and twice with dielectric-dependent PBE0, 6 runs (100 atoms): 188 to 588 s each on 16 vCPUs (AMD EPYC, Intel Xeon).", "melt and quench of the insulator on the channel with PET-MAD, 10 runs (212 atoms): 784 to 1,228 s each on 16 vCPUs (AMD EPYC, Intel Xeon).", "r²SCAN relaxation of the stack in our DFT code, 10 runs (212 atoms): 115 to 446 s each on 16 vCPUs (AMD EPYC, Intel Xeon)."]}